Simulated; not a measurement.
{"formula": "KMgH9C2O10", "space_group": "P-1", "property": "electronic permittivity and Born charges", "method": {"name": "HSE06 perturbation theory, with the ions held, on the structure from r²SCAN", "program": "dft", "known_error": "In our tests of HSE06 on 19 crystals without moments, the electronic permittivity was typically 2% from the measured one, and at worst 35% too low, but no tested crystal was molecular or hydrogen-bonded."}, "notes": ["The indices and the reflectance, at normal incidence, hold well below the gap and above the vibrations, and the polarisability is by Clausius and Mossotti's relation. A single permittivity is a mean over directions, and the single index and the reflectance follow from the mean electronic permittivity. The principal indices are listed lowest first, and the birefringence is their spread.", "Tensors have x along a and y in the plane of a and b, and a Born tensor is that of the atom at its site's listed position, with a row for each direction of the field. An element's sites are numbered in the structure's order.", "The remaining notes are on the crystal's structure and ground state.", "The gap in r²SCAN is typically 20 to 30% too narrow, by our tests."], "caution": "Some of these results are doubtful; see the notes after them.", "values": {"electronic_permittivity": 2.24, "refractive_index": 1.5, "principal_refractive_indices": [1.418, 1.528, 1.542], "birefringence": 0.124, "reflectance_below_the_gap": 0.04, "electronic_polarisability_Å3_per_formula_unit": 14.6, "electronic_permittivity_tensor": [[2.26, 0.08, 0.12], [0.08, 2.31, -0.12], [0.12, -0.12, 2.16]], "born_charges_e": [{"site": "K", "mean": 1.23, "tensor": [[1.28, 0.04, 0.02], [0.03, 1.28, -0.01], [0.05, -0.04, 1.14]]}, {"site": "Mg", "mean": 2.1, "tensor": [[1.91, -0.06, -0.01], [-0.23, 2.22, -0.24], [0, -0.2, 2.18]]}, {"site": "H1", "mean": 1.06, "tensor": [[1.39, 1.25, 0.51], [0.82, 1.19, 0.48], [0.64, 0.78, 0.58]]}, {"site": "H2", "mean": 0.54, "tensor": [[0.85, -0.06, -0.16], [0.08, 0.34, 0.01], [-0.19, 0.08, 0.44]]}, {"site": "H3", "mean": 0.65, "tensor": [[0.81, -0.4, 0.45], [-0.27, 0.55, -0.15], [0.37, -0.22, 0.57]]}, {"site": "H4", "mean": 0.64, "tensor": [[0.4, 0.19, -0.17], [0.28, 0.76, -0.42], [-0.21, -0.42, 0.76]]}, {"site": "H5", "mean": 0.67, "tensor": [[0.34, -0.14, 0.05], [-0.36, 1.3, -0.03], [0.06, 0, 0.36]]}, {"site": "C", "mean": 2.09, "tensor": [[2.15, 0.71, 0.98], [0.8, 2.29, -0.64], [1.05, -0.82, 1.82]]}, {"site": "O1", "mean": -1.1, "tensor": [[-1.33, 0.19, -0.21], [0, -1.02, 0.07], [-0.11, 0.1, -0.95]]}, {"site": "O2", "mean": -1.57, "tensor": [[-1.8, -0.5, -0.8], [-0.36, -1.35, 0.19], [-0.89, 0.11, -1.56]]}, {"site": "O3", "mean": -1.43, "tensor": [[-1.15, -0.13, -0.01], [-0.14, -1.86, 0.67], [-0.06, 0.69, -1.27]]}, {"site": "O4", "mean": -1.47, "tensor": [[-1.72, -0.46, -0.45], [-0.44, -1.76, -0.01], [-0.45, 0.05, -0.93]]}, {"site": "O5", "mean": -1.21, "tensor": [[-0.85, -0.01, 0.07], [0.1, -1.59, 0.19], [0.09, 0.17, -1.19]]}]}, "measured": ["Measured: refractive index 1.43 (triclinic, at 589 nm, least principal value).", "Measured: refractive index 1.51 (triclinic, at 589 nm, middle principal value)."], "structure": {"cell": {"a": 5.305, "b": 6.669, "c": 6.985, "alpha": 116.32, "beta": 90.55, "gamma": 107.5}, "sites": [["K", "1a", 0, 0, 0], ["Mg", "1h", 0.5, 0.5, 0.5], ["H", "1c", 0, 0.5, 0], ["H", "2i", 0.0034, 0.668, 0.4256], ["H", "2i", 0.195, 0.2061, 0.5991], ["H", "2i", 0.3639, 0.7472, 0.8734], ["H", "2i", 0.4245, 0.9176, 0.7609], ["C", "2i", 0.3722, 0.6938, 0.2024], ["O", "2i", 0.1374, 0.2714, 0.51], ["O", "2i", 0.1983, 0.6721, 0.0524], ["O", "2i", 0.2927, 0.5681, 0.2986], ["O", "2i", 0.3919, 0.1597, 0.7564], ["O", "2i", 0.4629, 0.7847, 0.7682]], "relaxed_in": "r²SCAN", "starting_structure": "a calculated one from the Materials Project"}, "ground_state": {"method": "r²SCAN", "program": "dft", "energy_above_hull_meV_per_atom": 1, "magnetic_order": "none"}, "notes_on_the_results": {"notes": ["The structure's stability wasn't tested in HSE06. In r²SCAN a vibration at Γ is imaginary, at 508i cm⁻¹."]}, "run_times": {"this_property": ["HSE06 single point (23 atoms, 12 k-points): 11 s on 16 vCPUs (Intel Xeon).", "HSE06 DFPT permittivity and Born charges with their ground state (23 atoms, 12 k-points, further k-points of its own for the field's response): 47 s on 16 vCPUs (Intel Xeon).", "Together these used 15 vCPU-minutes."]}}